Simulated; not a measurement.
{"formula": "Ag3InAl2Se6", "space_group": "I-4", "property": "electronic permittivity and Born charges", "method": {"name": "HSE06 perturbation theory, with the ions held, on the structure from r²SCAN+rVV10", "program": "dft", "known_error": "In our tests of HSE06 on 19 crystals without moments, the electronic permittivity was typically 2% from the measured one, and at worst 35% too low."}, "notes": ["Those differ slightly, which adds to the error of any difference between the runs, and can by itself fail a check.", "The indices and the reflectance, at normal incidence, hold well below the gap and above the vibrations, and the polarisability is by Clausius and Mossotti's relation. A single permittivity is a mean over directions, and the single index and the reflectance follow from the mean electronic permittivity. The principal indices are listed lowest first, and the birefringence is their spread.", "Tensors have x along a and y in the plane of a and b, and a Born tensor is that of the atom at its site's listed position, with a row for each direction of the field. An element's sites are numbered in the structure's order.", "The structure's stability wasn't tested in HSE06.", "The remaining notes are on the crystal's structure and ground state.", "r²SCAN+rVV10 puts Cu's and Ag's filled d levels too high, so such a compound's gap is typically 0.6 to 1.1 eV too narrow, and can close."], "caution": "Some of these results are doubtful; see the notes after them.", "structure": {"cell": {"a": 6.024, "c": 33.53}, "sites": [["Ag", "2a", 0, 0, 0], ["Ag", "2c", 0, 0.5, 0.25], ["Ag", "4e", 0, 0, 0.3365], ["Ag", "4f", 0, 0.5, 0.5792], ["In", "4e", 0, 0, 0.166], ["Al", "2b", 0, 0, 0.5], ["Al", "2d", 0, 0.5, 0.75], ["Al", "4f", 0, 0.5, 0.0804], ["Se", "8g", 0.2134, 0.2517, 0.4601], ["Se", "8g", 0.2269, 0.2609, 0.12], ["Se", "8g", 0.2319, 0.2677, 0.7902]], "relaxed_in": "r²SCAN+rVV10", "starting_structure": "a guess, made by putting other elements into another crystal's structure, and relaxing or resizing it with learned potentials"}, "values": {"electronic_permittivity": 6.24, "refractive_index": 2.5, "principal_refractive_indices": [2.473, 2.509, 2.509], "birefringence": 0.036, "reflectance_below_the_gap": 0.183, "electronic_polarisability_Å3_per_formula_unit": 46.2, "electronic_permittivity_tensor": [[6.3, 0, 0], [0, 6.3, 0], [0, 0, 6.12]], "born_charges_e": [{"site": "Ag1", "mean": 1.17, "tensor": [[1.26, -0.03, 0], [0.03, 1.26, 0], [0, 0, 1.0]]}, {"site": "Ag2", "mean": 1.15, "tensor": [[1.27, -0.01, 0], [0.01, 1.27, 0], [0, 0, 0.92]]}, {"site": "Ag3", "mean": 1.14, "tensor": [[1.21, -0.06, 0], [0.06, 1.18, 0], [0, 0, 1.04]]}, {"site": "Ag4", "mean": 1.16, "tensor": [[1.25, 0.03, 0], [-0.01, 1.27, 0], [0, 0, 0.97]]}, {"site": "In", "mean": 2.84, "tensor": [[2.8, -0.08, 0], [0.1, 2.76, 0], [0, 0, 2.95]]}, {"site": "Al1", "mean": 2.6, "tensor": [[2.53, -0.19, 0], [0.19, 2.53, 0], [0, 0, 2.74]]}, {"site": "Al2", "mean": 2.48, "tensor": [[2.45, 0.46, 0], [-0.46, 2.45, 0], [0, 0, 2.53]]}, {"site": "Al3", "mean": 2.56, "tensor": [[2.53, 0.18, 0], [-0.41, 2.49, 0], [0, 0, 2.65]]}, {"site": "Se1", "mean": -1.92, "tensor": [[-1.77, 0, -0.06], [0.02, -2.1, 0.68], [-0.03, 0.57, -1.89]]}, {"site": "Se2", "mean": -1.88, "tensor": [[-1.73, 0.02, -0.04], [0.13, -2.05, 0.66], [-0.15, 0.56, -1.86]]}, {"site": "Se3", "mean": -1.9, "tensor": [[-1.77, 0.01, -0.12], [0.15, -2.08, 0.65], [-0.16, 0.55, -1.86]]}]}, "ground_state": {"method": "r²SCAN+rVV10", "program": "dft", "energy_above_hull_meV_per_atom": 1, "magnetic_order": "none"}, "notes_on_the_results": {"notes": ["The field's k-mesh was a little too coarse. So HSE06's response is corrected by two thirds of the change that r²SCAN shows from that mesh to a converged one, since HSE06's electronic permittivity changed by about that share in our tests. Uncorrected, the mean electronic permittivity is 6.11.", "Where the gap without exact exchange is narrow or closed, as it is here, HSE06's electronic permittivity can be far off."]}, "run_times": {"this_property": ["HSE06 single point (24 atoms, 25 k-points): 2.0 min on 16 vCPUs (AMD EPYC).", "HSE06 DFPT permittivity and Born charges with their ground state (24 atoms, 25 k-points): 78 min on 32 vCPUs (AMD EPYC).", "r²SCAN DFPT permittivity and Born charges with their ground state (24 atoms, 25 k-points): 8.1 min on 16 vCPUs (AMD EPYC).", "r²SCAN DFPT permittivity and Born charges with their ground state (24 atoms, 49 k-points, 200-point k-mesh for the density and further k-points of its own for the field's response): 12 min on 16 vCPUs (AMD EPYC).", "Together these used 47 vCPU-hours."]}}